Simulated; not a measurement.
{"formula": "KNaCoO3", "space_group": "C2/c", "property": "relaxed structure and formation energy", "method": {"name": "r²SCAN+U (U = 2.3 eV on Co)", "program": "dft", "known_error": "On oxides and halides with a U in our tests, it missed measured formation enthalpies by 0.03 eV per atom and volumes by 1% on average. Its competing phases and elements may have used any of our builds. Put on one zero, their energies agreed within 0.13 meV per atom in nine of ten, but about one magnetic run in fifty ended in another state."}, "notes": ["A learned potential took the relaxation's first steps, and DFT finished it. No distortion of lower symmetry was looked for, except any that an order of spins or orbitals brings, so the crystal may be unstable against one.", "The hull is built from a list of measured and predicted phases of these elements, in the same method. Most of those were relaxed by a learned potential and then loosely by DFT, which in a few left the potential's cell as it was.", "The energies of the metals with a U, and of O₂, F₂ and Cl₂, each have a shift that is fitted to measured formation enthalpies.", "A label such as O1 counts that element's sites, in the structure's order.", "The formation energy is relative to bcc K, bcc Na, Co's fitted energy and O₂'s fitted energy.", "Our list of phases has no other structure of this formula, so none was compared.", "In our tests on oxides, the gap in r²SCAN with a U missed measured ones by 0.5 eV on average, and was about as often too wide as too narrow.", "r²SCAN+U can choose the wrong magnetic order, or give one to a crystal that really has none."], "caution": "Some of these results are doubtful; see the notes after them.", "structure": {"cell": {"a": 5.596, "b": 10.947, "c": 5.274, "beta": 98.64}, "sites": [["K", "4e", 0, 0.2444, 0.25], ["Na", "4e", 0, 0.9224, 0.25], ["Co", "4e", 0, 0.5558, 0.25], ["O", "4e", 0, 0.7138, 0.25], ["O", "8f", 0.2076, 0.4629, 0.5036]], "relaxed_in": "r²SCAN+U (U = 2.3 eV on Co)", "before_relaxation": {"source": "a calculated one from the Alexandria database", "space_group": "C2/c", "cell": {"a": 5.698, "b": 11.09, "c": 5.353, "beta": 97.54}, "sites": [["K", "4e", 0, 0.2482, 0.25], ["Na", "4e", 0, 0.9229, 0.25], ["Co", "4e", 0, 0.5553, 0.25], ["O", "4e", 0, 0.7126, 0.25], ["O", "8f", 0.2065, 0.4669, 0.5045]]}}, "values": {"formation_energy_eV_per_atom": -1.418, "energy_above_hull_meV_per_atom": 31, "band_gap_eV": 1.07, "gap_is_direct": true, "least_direct_gap_eV": 1.07, "density_g_per_cm3": 3.51, "volume_Å3_per_atom": 13.31, "magnetic_order": "antiferromagnetic", "kind_of_order_is_decided_in_this_method": true, "net_moment_μB_per_formula_unit": 0.0, "dimensions_of_bonding": 3, "is_polar": false, "nearest_neighbours_Å": {"Co–O": 1.73, "Na–O": 2.28, "K–O": 2.68}, "neighbours": {"K": "8 O at 2.68 to 2.98 Å [distorted KO₈ cube]", "Na": "5 O (1 at 2.28, 2 at 2.30 and 2 at 2.31 Å) [distorted NaO₅ trigonal bipyramid]", "Co": "5 O (1 at 1.73, 2 at 1.88 and 2 at 1.93 Å) [CoO₅ trigonal bipyramid]", "O1": "1 Co at 1.73 Å, 1 Na at 2.28 Å and 4 K (2 at 2.68 and 2 at 2.82 Å)", "O2": "2 Co at 1.88 and 1.93 Å (100° apart), 2 Na at 2.30 and 2.31 Å and 2 K at 2.90 and 2.98 Å"}, "shortest_distances_of_other_pairs_Å": {"Co–Co": 2.91, "Na–Na": 3.14, "Na–Co": 3.16, "K–Na": 3.21, "K–Co": 3.41, "K–K": 3.55}, "lowest_mixture_of_other_formulas": [{"formula": "NaCoO2", "space_group": "R-3m", "share_of_atoms": 0.435, "formation_energy_eV_per_atom": -1.532, "structure_is_from": "the Materials Project"}, {"formula": "K6Co2O7", "space_group": "P2_1/c", "share_of_atoms": 0.326, "formation_energy_eV_per_atom": -1.456, "structure_is_from": "the Materials Project"}, {"formula": "Na4CoO4", "space_group": "P-1", "share_of_atoms": 0.13, "formation_energy_eV_per_atom": -1.494, "structure_is_by_analogy": true}, {"formula": "KO2", "space_group": "Immm", "share_of_atoms": 0.109, "formation_energy_eV_per_atom": -1.043, "structure_is_by_analogy": true}], "energy_above_that_mixture_meV_per_atom": 31}, "notes_on_the_results": {"notes": ["Through its 5 O, Na shares edges with 2 Na and 2 Co, and corners with 5 Co. Through its 5 O, Co shares edges with 2 Na and 2 Co, and corners with 5 Na. That count leaves out K.", "The relaxed crystal is itself among the listed phases, one from Alexandria.", "Occupations of the d shells' natural orbitals, out of 1 for each spin, with U = 2.3 eV on Co: Co, majority 1.00 × 2, 0.99 × 2, 0.67 and minority 1.00, 0.44, 0.37, 0.28, 0.27.", "The electrons with a U may settle in several states, and this is the lowest that a search found in this cell.", "The band gap is direct, at the zone-boundary point k = (0.5, 0.5, −0.5). The valence bands are as high at a point near k = (0.39, 0.9, −0.43), to within 0.01 eV. The conduction bands are as low at a point near k = (0.49, 0, −0.49), to within 0.01 eV. Here k is in the reciprocal axes of the conventional cell."]}, "run_times": {"relaxation_and_ground_state": ["The learned potential PET-OMat, first guess at the structure, which DFT may not use (12 atoms): 12 s on 4 vCPUs (AMD EPYC).", "r²SCAN+U single point, 11 runs (12 atoms): from 7 s (120 k-points, light settings) to 23 s (120 k-points, spin-polarised, light settings) on 4 vCPUs, summing to 2.6 min.", "r²SCAN+U single point, 12 runs (spin-polarised): from 6 s (24 atoms, 60 k-points, light settings) to 23 s (24 atoms, 80 k-points, light settings) on 16 vCPUs, summing to 3.1 min.", "r²SCAN+U search for the lowest filling of the orbitals, 2 runs (12 atoms, 3×3×3 k-mesh, spin-polarised, light settings): 9 to 10 s each on 4 vCPUs (AMD EPYC).", "r²SCAN+U relaxation, 4 runs (12 atoms): from 6 s (120 k-points, 7 steps) to 13 s (270 k-points, 2 steps) on 16 vCPUs, summing to 36 s.", "r²SCAN+U single point with band energies, 2 runs (12 atoms, 270 k-points, spin-polarised): 24 s (bands at 34 k-points) and 35 s (bands at 129 k-points) on 16 vCPUs.", "Together these used 87 vCPU-minutes."]}}